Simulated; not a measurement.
{"material": "amorphous SiO₂/largely crystalline HfO₂ with an oxide layer of 75% Nb and 25% Te", "family": "dipole layers between amorphous silica and largely crystalline hafnia", "design": {"dopant": "Te", "codopant": "Nb", "share": 75}, "added_cations_1e14_per_cm2": {"Nb": 5.44, "Te": 1.81}, "method": "Learned potentials made this structure. NEP89 quenched the two films, and PET-MAD relaxed them, and then, with every mass set to 25 u, melted the middle of the stack at 5000 K, held it at 3200 K for 4.5 ps, cooled it to 1400 K in 9 ps and then to 100 K, and relaxed it. r²SCAN at 500 eV (PAW, Γ point, dipole correction) then relaxed it for up to 12 steps, towards 0.12 eV/Å. Atoms tagged 0 stayed where the potentials put them, and those tagged 2 moved as one body. The undoped stacks' and crystalline oxides' values were calculated beforehand in the DFT code, with the same PAW files. A threshold shift is the vacuum step of a blank, which is the same stack with a layer of HfO₂, less this stack's.", "check_against_measurements": "This method missed its check: for six elements, differences between mean shifts were 0.32 V off, where 0.25 was allowed and predicting no change gives 0.44. That supports a large change's direction, and not its size. The other quantities are unchecked. No measured shift was compared for Nb. No measured shift was compared for Te.", "limits": "There is no silicon channel, gate metal or fixed charge, and the layer was put at the interface by hand. The potentials have no explicit long-range electrostatics. PET-MAD's energies favour large dipoles more than r²SCAN's do, so it probably exaggerates differences between layers. The slab's free faces can set its gap. The melt's height is fixed by an assumed volume for each oxide, which the added thickness mostly repeats.", "note": "This is one small glass. Its step scatters from glass to glass by 0.6 to 1.2 V, depending on the layer, so only the mean of many is a prediction. A state's shares are as the DFT code divides it among the atoms, and another division would give other shares.", "zero_of_the_shifts": "The blank only adds HfO₂ to HfO₂, which should shift nothing, yet its vacuum step lies 0.26 ± 0.05 V from that of the stack with no layer, for an unknown cause. So the zero of these shifts is unsure by about that much, and those from the blank were mostly more negative than the measured ones.", "threshold_shift_of_all_cells_V": {"mean": -0.487, "standard_error": 0.064, "cells": 126, "mean_from_the_stack_with_no_layer": -0.21}, "r2SCAN": {"vacuum_step_hafnia_less_silica_eV": -1.27, "slab_gap_eV": 3.031, "highest_filled_state_shares": {"O": 0.95, "Si": 0.0, "Hf": 0.04, "Nb": 0.0, "Te": 0.0}, "lowest_empty_state_shares": {"O": 0.32, "Si": 0.0, "Hf": 0.05, "Nb": 0.63, "Te": 0.0}, "threshold_shift_V": -0.426, "largest_force_left_eV_per_angstrom": 0.103, "dopants": {"Nb": {"effective_coordination_number": 4.83, "oxygen_bond_angstrom": 1.936, "share_of_its_oxygens_on_Si": 0.07, "share_of_its_oxygens_on_Hf": 0.93}, "Te": {"effective_coordination_number": 3.34, "oxygen_bond_angstrom": 1.929, "share_of_its_oxygens_on_Si": 0.71, "share_of_its_oxygens_on_Hf": 0.29}}, "Si_O_Si_bridges": 42, "oxygens_on_one_Si": 12, "O_O_bonds": 0}, "structure_from_the_learned_potentials": {"cell_angstrom": [10.5, 10.5, 30.0], "elements": "O O O O O Si Si O O O O O O O Si O O Si O O O Si Si Si Si O O Si O O O Si O Si O O O O O O O Si O O O Si O Si O O Si Si O O Si O Si O O Si Si O O O Si O Si O O Si O Si O O O O Hf Hf O Hf Hf O O O O O O O O Hf O O Hf Hf O Hf O Hf Hf O O O Hf O Hf Hf O Hf O Hf O O O O Hf O Hf Hf O Hf O Hf O Hf O O O O O O O O O O O O O O O Hf Hf Hf O O Nb O O Nb O O Nb O O Nb O Te O Nb Te O O O O O O O O O O O Nb", "tags": "000100001100000111100001011101001111100100100110101111101101001110011110211212212211111222212122211111211222112122121222111211122212112221212112111111111111111111111111111", "positions_angstrom": [[8.595, 2.858, 5.319], [7.49, 2.323, 7.629], [4.572, 2.184, 7.913], [5.29, 5.879, 10.747], [8.938, 7.068, 8.57], [7.246, 3.088, 6.22], [4.482, 1.883, 6.324], [7.182, 4.684, 6.502], [8.069, 1.056, 11.966], [4.117, 0.453, 9.778], [0.291, 10.341, 7.983], [3.583, 8.041, 5.867], [9.866, 8.601, 6.277], [5.073, 6.066, 6.431], [10.054, 2.414, 5.921], [10.411, 4.814, 15.654], [7.0, 7.904, 10.791], [4.884, 1.835, 9.46], [4.49, 3.263, 10.107], [5.875, 2.416, 5.64], [7.478, 7.368, 6.469], [3.532, 6.531, 6.471], [8.811, 2.454, 8.551], [5.928, 7.09, 9.897], [6.568, 6.095, 7.006], [8.78, 3.711, 9.499], [3.005, 8.945, 10.899], [4.132, 2.677, 13.033], [2.935, 6.519, 7.992], [2.88, 5.15, 10.379], [10.207, 0.818, 5.583], [3.209, 9.513, 6.455], [4.29, 4.221, 12.483], [0.859, 6.44, 12.629], [5.43, 4.347, 17.732], [2.959, 1.912, 12.248], [9.026, 1.16, 9.425], [2.65, 5.409, 5.657], [6.499, 6.269, 8.627], [6.334, 1.561, 10.143], [4.184, 0.282, 6.079], [2.167, 3.931, 6.198], [0.679, 5.661, 9.039], [8.343, 9.506, 8.096], [10.048, 2.59, 7.531], [8.59, 4.137, 11.051], [9.524, 9.94, 13.229], [9.527, 10.202, 8.993], [7.181, 3.569, 11.594], [0.786, 3.398, 5.495], [4.33, 4.626, 10.946], [3.246, 8.492, 12.464], [9.573, 9.611, 10.537], [4.994, 8.296, 9.388], [9.942, 6.372, 9.776], [2.064, 4.099, 7.833], [3.802, 9.382, 9.55], [8.056, 0.526, 15.297], [1.741, 9.798, 5.859], [9.467, 0.221, 11.808], [8.673, 8.107, 7.301], [3.147, 9.31, 8.057], [0.289, 6.869, 11.128], [7.195, 6.272, 13.145], [8.419, 9.718, 14.459], [3.262, 2.797, 5.794], [2.335, 5.307, 8.903], [8.687, 5.746, 10.723], [1.447, 4.985, 13.141], [6.777, 1.984, 11.66], [10.129, 6.721, 13.655], [0.245, 10.005, 6.393], [3.954, 2.718, 24.614], [1.073, 0.507, 18.906], [3.434, 1.326, 19.382], [1.512, 2.717, 24.675], [2.007, 0.813, 20.704], [2.662, 4.466, 24.249], [9.162, 7.966, 22.66], [2.438, 1.138, 17.447], [0.073, 6.216, 23.15], [9.202, 9.721, 24.611], [1.333, 7.921, 15.816], [0.665, 4.754, 19.014], [9.032, 8.55, 15.381], [5.846, 6.087, 21.091], [1.159, 2.945, 16.895], [9.202, 2.721, 24.613], [6.76, 2.718, 24.668], [2.661, 0.966, 24.248], [6.442, 0.969, 22.85], [8.253, 6.334, 20.861], [7.908, 4.468, 24.242], [1.908, 4.551, 20.612], [1.512, 9.715, 24.674], [0.075, 2.718, 23.145], [9.164, 0.975, 22.657], [7.124, 1.178, 20.654], [1.571, 3.888, 14.923], [0.841, 2.455, 13.781], [4.16, 8.052, 15.487], [1.682, 0.352, 15.771], [2.661, 7.965, 24.251], [5.707, 2.83, 20.943], [7.438, 4.46, 20.896], [5.323, 6.219, 23.14], [6.437, 4.469, 22.851], [7.908, 7.967, 24.243], [5.431, 5.173, 14.931], [5.361, 8.618, 17.187], [3.914, 0.969, 22.663], [6.623, 1.77, 18.782], [6.761, 6.219, 24.666], [3.954, 9.721, 24.62], [6.736, 7.821, 20.495], [3.913, 7.972, 22.664], [4.818, 2.817, 18.975], [7.911, 0.969, 24.24], [1.19, 0.967, 22.859], [0.077, 9.716, 23.144], [0.349, 6.218, 21.06], [8.014, 0.827, 17.337], [8.925, 2.722, 17.296], [5.324, 2.718, 23.142], [4.012, 2.354, 17.073], [9.67, 10.074, 17.382], [3.523, 9.861, 17.11], [1.188, 4.469, 22.863], [1.514, 6.216, 24.681], [3.957, 6.219, 24.617], [1.221, 2.668, 21.058], [6.762, 9.719, 24.668], [9.742, 3.648, 12.015], [8.623, 0.339, 19.529], [9.159, 4.474, 22.658], [3.91, 4.472, 22.661], [9.202, 6.218, 24.622], [8.689, 8.145, 19.37], [1.19, 7.963, 22.862], [5.711, 7.084, 14.366], [5.323, 9.719, 23.145], [10.124, 7.01, 15.661], [0.42, 9.792, 21.045], [6.439, 7.969, 22.852], [9.628, 6.34, 19.501], [6.564, 7.548, 16.06], [2.867, 5.022, 16.139], [4.472, 4.17, 16.145], [7.208, 8.89, 13.597], [8.65, 4.679, 19.159], [1.88, 7.966, 20.774], [4.664, 7.817, 12.757], [6.288, 9.752, 21.044], [2.584, 9.244, 15.416], [3.41, 4.021, 19.62], [1.097, 2.751, 11.94], [3.637, 2.977, 14.574], [10.147, 4.063, 17.466], [8.149, 7.604, 12.296], [6.493, 10.138, 17.317], [5.625, 7.791, 18.924], [5.566, 1.903, 12.759], [8.269, 2.714, 21.068], [2.849, 6.468, 20.626], [2.952, 9.419, 20.618], [0.33, 1.043, 11.54], [9.669, 6.212, 17.502], [0.757, 7.954, 19.188], [2.064, 7.461, 12.857], [2.98, 9.664, 13.596], [10.016, 9.649, 19.111]]}, "structure_after_r2SCAN": {"cell_angstrom": [10.5, 10.5, 30.0], "elements": "O O O O O Si Si O O O O O O O Si O O Si O O O Si Si Si Si O O Si O O O Si O Si O O O O O O O Si O O O Si O Si O O Si Si O O Si O Si O O Si Si O O O Si O Si O O Si O Si O O O O Hf Hf O Hf Hf O O O O O O O O Hf O O Hf Hf O Hf O Hf Hf O O O Hf O Hf Hf O Hf O Hf O O O O Hf O Hf Hf O Hf O Hf O Hf O O O O O O O O O O O O O O O Hf Hf Hf O O Nb O O Nb O O Nb O O Nb O Te O Nb Te O O O O O O O O O O O Nb", "tags": "000100001100000111100001011101001111100100100110101111101101001110011110211212212211111222212122211111211222112122121222111211122212112221212112111111111111111111111111111", "positions_angstrom": [[8.595, 2.858, 5.319], [7.49, 2.323, 7.629], [4.572, 2.184, 7.913], [5.291, 5.963, 10.748], [8.938, 7.068, 8.57], [7.246, 3.088, 6.22], [4.482, 1.883, 6.324], [7.182, 4.684, 6.502], [8.096, 1.1, 11.95], [4.13, 0.492, 9.776], [0.291, 10.341, 7.983], [3.583, 8.041, 5.867], [9.866, 8.601, 6.277], [5.073, 6.066, 6.431], [10.054, 2.414, 5.921], [10.45, 4.962, 15.604], [7.051, 7.952, 10.751], [4.9, 1.873, 9.458], [4.553, 3.341, 10.053], [5.875, 2.416, 5.64], [7.478, 7.368, 6.469], [3.532, 6.531, 6.471], [8.811, 2.454, 8.551], [5.955, 7.143, 9.88], [6.568, 6.095, 7.006], [8.786, 3.71, 9.501], [2.997, 8.98, 10.847], [4.154, 2.738, 12.997], [2.935, 6.519, 7.992], [2.891, 5.174, 10.375], [10.207, 0.818, 5.583], [3.209, 9.513, 6.455], [4.338, 4.271, 12.445], [0.905, 6.52, 12.584], [5.479, 4.532, 17.63], [2.982, 1.998, 12.193], [9.011, 1.155, 9.416], [2.65, 5.409, 5.657], [6.499, 6.269, 8.627], [6.346, 1.596, 10.148], [4.184, 0.282, 6.079], [2.167, 3.931, 6.198], [0.68, 5.652, 9.032], [8.343, 9.506, 8.096], [10.048, 2.59, 7.531], [8.611, 4.163, 11.045], [9.612, 10.04, 13.204], [9.527, 10.202, 8.993], [7.201, 3.611, 11.601], [0.786, 3.398, 5.495], [4.36, 4.685, 10.914], [3.27, 8.583, 12.414], [9.616, 9.647, 10.541], [5.04, 8.36, 9.36], [9.957, 6.389, 9.765], [2.064, 4.099, 7.833], [3.825, 9.422, 9.528], [8.1, 0.666, 15.212], [1.741, 9.798, 5.859], [9.514, 0.298, 11.776], [8.673, 8.107, 7.301], [3.147, 9.31, 8.057], [0.325, 6.928, 11.084], [7.25, 6.409, 13.138], [8.467, 9.847, 14.393], [3.262, 2.797, 5.794], [2.335, 5.307, 8.903], [8.721, 5.766, 10.717], [1.466, 5.064, 13.111], [6.797, 2.026, 11.659], [10.181, 6.843, 13.602], [0.245, 10.005, 6.393], [4.082, 2.914, 24.52], [1.15, 0.696, 18.827], [3.511, 1.519, 19.311], [1.641, 2.913, 24.581], [2.087, 1.02, 20.613], [2.79, 4.663, 24.155], [9.29, 8.162, 22.567], [2.518, 1.293, 17.367], [0.202, 6.412, 23.057], [9.331, 9.918, 24.517], [1.348, 8.094, 15.771], [0.767, 4.984, 18.905], [9.036, 8.677, 15.338], [5.966, 6.277, 21.002], [1.189, 3.095, 16.86], [9.33, 2.917, 24.519], [6.889, 2.915, 24.574], [2.789, 1.162, 24.154], [6.57, 1.165, 22.756], [8.368, 6.511, 20.774], [8.036, 4.664, 24.148], [1.985, 4.752, 20.506], [1.64, 9.911, 24.58], [0.203, 2.914, 23.051], [9.293, 1.171, 22.563], [7.208, 1.364, 20.556], [1.592, 3.978, 14.892], [0.886, 2.539, 13.738], [4.192, 8.223, 15.418], [1.766, 0.54, 15.683], [2.789, 8.161, 24.157], [5.807, 3.026, 20.849], [7.545, 4.64, 20.811], [5.452, 6.415, 23.047], [6.566, 4.665, 22.757], [8.037, 8.164, 24.149], [5.448, 5.314, 14.826], [5.405, 8.79, 17.12], [4.042, 1.165, 22.569], [6.699, 1.948, 18.683], [6.89, 6.415, 24.572], [4.083, 9.917, 24.526], [6.848, 8.013, 20.409], [4.041, 8.169, 22.57], [4.896, 3.004, 18.886], [8.039, 1.165, 24.146], [1.318, 1.164, 22.765], [0.205, 9.912, 23.05], [0.449, 6.43, 20.97], [8.079, 0.982, 17.241], [8.952, 2.901, 17.187], [5.452, 2.914, 23.048], [4.084, 2.515, 17.0], [9.756, 10.255, 17.285], [3.562, 10.018, 17.049], [1.316, 4.665, 22.769], [1.642, 6.412, 24.587], [4.085, 6.415, 24.523], [1.285, 2.872, 20.965], [6.89, 9.915, 24.575], [9.767, 3.678, 12.007], [8.704, 0.513, 19.448], [9.287, 4.67, 22.564], [4.038, 4.669, 22.567], [9.331, 6.414, 24.528], [8.78, 8.33, 19.296], [1.318, 8.159, 22.768], [5.734, 7.227, 14.315], [5.451, 9.916, 23.051], [10.16, 7.158, 15.588], [0.513, 9.97, 20.953], [6.568, 8.166, 22.758], [9.727, 6.538, 19.413], [6.595, 7.708, 15.991], [2.898, 5.148, 16.053], [4.513, 4.312, 16.054], [7.268, 9.039, 13.499], [8.784, 4.834, 19.088], [1.972, 8.168, 20.678], [4.72, 7.977, 12.689], [6.386, 9.944, 20.957], [2.616, 9.397, 15.345], [3.489, 4.206, 19.542], [1.117, 2.827, 11.902], [3.664, 3.067, 14.531], [10.167, 4.241, 17.41], [8.193, 7.714, 12.26], [6.546, 10.308, 17.232], [5.734, 7.978, 18.854], [5.582, 1.945, 12.752], [8.368, 2.893, 20.964], [2.935, 6.666, 20.564], [3.037, 9.628, 20.554], [0.359, 1.135, 11.48], [9.7, 6.395, 17.43], [0.836, 8.148, 19.08], [2.14, 7.501, 12.813], [2.966, 9.775, 13.509], [10.108, 9.842, 19.015]]}, "run_times": ["melt and quench of 2 cells with the learned potential PET-MAD, 64 runs (171 atoms): 3,088 to 7,959 s each on 4 vCPUs (AMD EPYC, Intel Xeon).", "r²SCAN relaxation, 128 runs (171 atoms): 127 to 1,144 s each on 16 vCPUs (AMD EPYC, Intel Xeon).", "HSE06 single point, 4 runs (171 atoms): 452 to 833 s each on 16 vCPUs (AMD EPYC, Intel Xeon)."]}